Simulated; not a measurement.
{"formula": "C8H9NO5S", "space_group": "P-1", "property": "spin–orbit splittings at the band edges", "method": {"name": "r²SCAN with spin–orbit coupling", "program": "dft", "known_error": "In our tests on 11 semiconductors with no atom heavier than tellurium, r²SCAN's split-off energies were typically 5% under the measured ones (in Carrier and Wei, arXiv:cond-mat/0403409), while its gaps are usually too narrow, and its spin splittings have had only one test against measurement (Sakano et al., arXiv:1205.3005)."}, "notes": ["The bands, and so the gap, were made self-consistent with spin–orbit coupling, with no atom moved.", "The crystal has an inversion, which with time reversal keeps every level twofold, so no band's spins are split.", "Coordinates of k are in the reciprocal axes of the conventional cell.", "The remaining notes are on the crystal's structure and ground state.", "In a crystal of molecules, the gap in r²SCAN+rVV10 was typically 35 to 45% narrower than by G₀W₀ in our tests."], "structure": {"cell": {"a": 6.933, "b": 7.14, "c": 10.665, "alpha": 78.75, "beta": 72.75, "gamma": 63.72}, "sites": [["C", "2i", 0.0448, 0.2459, 0.3658], ["C", "2i", 0.1317, 0.4086, 0.1535], ["C", "2i", 0.121, 0.5614, 0.5934], ["C", "2i", 0.144, 0.3838, 0.6833], ["C", "2i", 0.1747, 0.2295, 0.2381], ["C", "2i", 0.196, 0.9769, 0.7586], ["C", "2i", 0.2478, 0.9294, 0.8916], ["C", "2i", 0.271, 0.5424, 0.4605], ["H", "2i", 0.017, 0.0577, 0.7702], ["H", "2i", 0.0704, 0.1088, 0.4345], ["H", "2i", 0.1069, 0.227, 0.9033], ["H", "2i", 0.2208, 0.4051, 0.0508], ["H", "2i", 0.2591, 0.8308, 0.713], ["H", "2i", 0.3024, 0.0808, 0.2039], ["H", "2i", 0.3339, 0.6863, 0.2932], ["H", "2i", 0.42, 0.7041, 0.0832], ["H", "2i", 0.4468, 0.5074, 0.8522], ["O", "2i", 0.1867, 0.0866, 0.9601], ["O", "2i", 0.2223, 0.7169, 0.3831], ["O", "2i", 0.3415, 0.7474, 0.935], ["O", "2i", 0.4281, 0.3774, 0.427], ["O", "2i", 0.4906, 0.643, 0.1578], ["N", "2i", 0.0219, 0.404, 0.8078], ["S", "2i", 0.3248, 0.1304, 0.6363]], "relaxed_in": "r²SCAN+rVV10", "starting_structure": "a measured one from the Crystallography Open Database"}, "values": {"r²SCAN_gap_without_the_coupling_eV": 2.79, "r²SCAN_gap_with_the_coupling_eV": 2.79, "valence_top_at": "zone-boundary point k = (0.5, 0.5, 0)", "conduction_bottom_at": "zone-boundary point k = (0.5, 0.5, 0)", "valence_spin_splitting_meV": 0, "valence_spin_splitting_coefficient_α_eV_Å": 0, "conduction_spin_splitting_meV": 0, "conduction_spin_splitting_coefficient_α_eV_Å": 0}, "ground_state": {"method": "r²SCAN+rVV10", "program": "dft", "energy_above_hull_meV_per_atom": 174, "magnetic_order": "none"}, "notes_on_the_results": {"notes": ["Without the coupling, neither edge is a threefold level that lies clear of the other bands, so no split-off energy is given.", "The remaining notes are on the crystal's structure and ground state.", "Its volume ends 8% smaller than in the measured structure from which it began. The calculation leaves out thermal and zero-point expansion."]}, "run_times": {"this_property": ["r²SCAN single point, 2 runs (48 atoms): 4 s (24 k-points) and 18 s (90 k-points) on 16 vCPUs.", "r²SCAN single point with band energies, 3 runs (48 atoms, 24 k-points): from 11 s (bands at 38 k-points) to 29 s (bands at 90 k-points) on 16 vCPUs, summing to 55 s.", "r²SCAN+SOC single point with band energies (48 atoms, 24 k-points, with a search for the band edges over many further k-points): 30 s on 16 vCPUs (Intel Xeon).", "Together these used 29 vCPU-minutes."]}}